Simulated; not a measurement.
{"formula": "LiTaO3", "space_group": "Cmcm", "property": "Bader charges", "method": {"name": "r²SCAN, with Bader's analysis of the density", "program": "our DFT code", "known_error": "In our tests on over 100 crystals, our DFT code's and VASP's mean charges of an element differed by 0.01 e in the median, and by about 0.3 e at most, in perchlorates, where our DFT code's match a calculation with all the electrons."}, "notes": ["A Bader charge is not an oxidation state: in a salt it's usually smaller, and in an alloy it also counts how the atoms share the space.", "Our own script averages the atoms' charges, and gives any maximum of the density on a bond between two like atoms of a non-metal or metalloid to those atoms.", "The values leave out spin–orbit coupling.", "The remaining notes are on the crystal's structure and ground state.", "In a wide-gap oxide of Ti, V, Nb, Ta, Mo or W, the gap in r²SCAN is typically 0 to 15% below the measured edge of absorption, by our tests."], "values": {"mean_charges_e": {"Li": 0.92, "Ta": 3.06, "O": -1.33}, "mean_basin_volumes_Å3": {"Li": 3.5, "Ta": 8.9, "O": 13.9}}, "structure": {"cell": {"a": 7.47, "b": 7.589, "c": 7.639}, "sites": [["Li", "4c", 0, 0.0142, 0.25], ["Li", "4c", 0, 0.4582, 0.25], ["Ta", "8d", 0.25, 0.25, 0], ["O", "8e", 0.3195, 0, 0], ["O", "8f", 0, 0.1841, 0.5613], ["O", "8g", 0.1832, 0.2344, 0.25]], "relaxed_in": "r²SCAN", "starting_structure": "a guess, made by putting other elements into another crystal's structure, and relaxing or resizing it with learned potentials"}, "ground_state": {"method": "r²SCAN", "program": "our DFT code", "energy_above_hull_meV_per_atom": 51, "magnetic_order": "none"}, "notes_on_the_results": {"notes": ["The remaining notes are on the crystal's structure and ground state.", "The crystal lies 51 meV per atom above another structure of this formula, a measured one (COD 2101846) in space group R3c."]}, "run_times": {"this_property": ["Our DFT code, r²SCAN single point with Bader charges (20 atoms, 192 k-points): 38 s on 4 vCPUs (AMD EPYC)."]}}